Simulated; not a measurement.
{"formula": "CrSe2", "space_group": "P-3m1", "property": "relaxed structure and formation energy", "method": {"name": "r²SCAN+rVV10", "program": "dft", "known_error": "On layered crystals in our tests, it missed measured formation enthalpies by 0.08 eV per atom and volumes by 1.9% on average. Its competing phases and elements may have used any of our builds. Put on one zero, their energies agreed within 0.13 meV per atom in nine of ten, but about one magnetic run in fifty ended in another state."}, "notes": ["A learned potential took the relaxation's first steps, and DFT finished it. No distortion of lower symmetry was looked for, except any that an order of spins or orbitals brings, so the crystal may be unstable against one.", "The hull is built from a list of measured and predicted phases of these elements, in the same method. Most of those were relaxed by a learned potential and then loosely by DFT, which in a few left the potential's cell as it was.", "In our tests the cohesive energies of 22 transition metals missed by 0.4 eV per atom on average, and a compound carries its elements' errors in proportion.", "The states at the Fermi level are averaged over about 0.1 eV.", "The formation energy is relative to antiferromagnetic bcc Cr and trigonal Se.", "The relaxed crystal is itself among the listed phases, one from the Materials Project.", "Without a U, r²SCAN+rVV10 can turn an insulating sulfide or selenide with moments into a metal, as r²SCAN did GaV₄S₈ in our tests, though most such metals had no gap in HSE06 either.", "r²SCAN+rVV10 can give a metal moments that are too large, or that the real one lacks, and can choose the wrong order.", "r²SCAN's large moments on Cr made several metals' volumes over 5% too large in our tests."], "values": {"formation_energy_eV_per_atom": -0.652, "energy_above_hull_meV_per_atom": 43, "cohesive_energy_eV_per_atom": 3.7, "band_gap_eV": 0.0, "states_at_fermi_level_per_eV_per_atom": 0.49, "unenhanced_sommerfeld_coefficient_mJ_per_K2_per_mol_of_atoms": 1.17, "density_g_per_cm3": 5.74, "volume_Å3_per_atom": 20.26, "magnetic_order": "ferromagnetic", "kind_of_order_is_decided_in_this_method": true, "net_moment_μB_per_formula_unit": 2.31, "dimensions_of_bonding": 2, "is_polar": false, "nearest_neighbours_Å": {"Cr–Se": 2.49}, "neighbours": {"Cr": "6 Se at 2.49 Å [CrSe₆ octahedron]", "Se": "3 Cr at 2.49 Å"}, "shortest_distances_of_other_pairs_Å": {"Cr–Cr": 3.52}, "lowest_mixture_of_other_formulas": [{"formula": "Cr2Se3", "space_group": "R-3", "share_of_atoms": 0.833, "formation_energy_eV_per_atom": -0.834, "structure_is_from": "the Materials Project"}, {"formula": "Se", "share_of_atoms": 0.167}], "energy_above_that_mixture_meV_per_atom": 43}, "measured": ["Measured on CrSe2 (1H (trigonal prismatic) monolayer, P63/mmc): band gap 0.75 eV (monolayer, film, nanostructure, scanning tunneling spectroscopy)."], "structure": {"cell": {"a": 3.516, "c": 5.675}, "sites": [["Cr", "1a", 0, 0, 0], ["Se", "2d", "1/3", "2/3", 0.2527]], "relaxed_in": "r²SCAN+rVV10", "before_relaxation": {"source": "a calculated one from the Materials Project", "space_group": "P-3m1", "cell": {"a": 3.528, "c": 5.773}, "sites": [["Cr", "1a", 0, 0, 0], ["Se", "2d", "1/3", "2/3", 0.2471]]}}, "notes_on_the_results": {"notes": ["Through its 6 Se, Cr shares edges with 6 Cr.", "The strongest bonds, judged by their lengths, form layers, and the shortest contact between those is Se–Se at 3.46 Å.", "Another structure of this formula, one from the Materials Project in space group C2/m, lies 87 meV per atom above the crystal."]}, "run_times": {"relaxation_and_ground_state": ["r²SCAN+rVV10 single point, 14 runs: from 5 s (3 atoms, 847 k-points, light settings) to 80 s (12 atoms, 288 k-points, spin-polarised, light settings) on 4 vCPUs, summing to 5.8 min.", "r²SCAN+rVV10 relaxation, 2 runs (spin-polarised): 15 s (3 atoms, 847 k-points, 7 steps) and 37 s (6 atoms, 1,800 k-points, 6 steps) on 4 vCPUs.", "r²SCAN+rVV10 relaxation, 3 runs (spin-polarised): from 4 s (12 atoms, 900 k-points, 4 steps) to 5 s (6 atoms, 324 k-points, 8 steps) on one H100 GPU, summing to 13 s.", "r²SCAN+rVV10 relaxation (6 atoms, 784 k-points, spin-polarised, 6 steps): 23 s on 16 vCPUs (AMD EPYC).", "r²SCAN+rVV10 single point with band energies (3 atoms, 3,600 k-points, bands at 348 k-points, spin-polarised): 22 s on 4 vCPUs (Intel Xeon 6975P-C).", "Together these used 34 vCPU-minutes and 13 s of an H100."]}}